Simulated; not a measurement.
{"formula": "Tl2Ag2PdO6", "space_group": "C2/m", "property": "spin–orbit splittings at the band edges", "method": {"name": "r²SCAN with spin–orbit coupling", "program": "dft", "known_error": "In our tests on 11 semiconductors with no atom heavier than tellurium, r²SCAN's split-off energies were typically 5% under the measured ones (in Carrier and Wei, arXiv:cond-mat/0403409), while its gaps are usually too narrow, and its spin splittings have had only one test against measurement (Sakano et al., arXiv:1205.3005)."}, "notes": ["The bands, and so the gap, were made self-consistent with spin–orbit coupling, with no atom moved.", "The crystal has an inversion, which with time reversal keeps every level twofold, so no band's spins are split.", "Coordinates of k are in the reciprocal axes of the conventional cell.", "The remaining notes are on the crystal's structure and ground state.", "r²SCAN puts Cu's and Ag's filled d levels too high, so such a compound's gap is typically 0.8 to 1.5 eV too narrow, and can close."], "caution": "Some of these results are doubtful; see the notes after them.", "structure": {"cell": {"a": 5.766, "b": 9.875, "c": 6.081, "beta": 90.12}, "sites": [["Tl", "4g", 0, 0.3372, 0], ["Ag", "4h", 0, 0.1502, 0.5], ["Pd", "2a", 0, 0, 0], ["O", "4i", 0.2959, 0, 0.1704], ["O", "8j", 0.1368, 0.1504, 0.8202]], "relaxed_in": "r²SCAN", "starting_structure": "a calculated one from the Alexandria database"}, "values": {"r²SCAN_gap_without_the_coupling_eV": 0.56, "r²SCAN_gap_with_the_coupling_eV": 0.55, "valence_top_at": "near k = (0.22, 0, −0.29)", "conduction_bottom_at": "Γ", "valence_spin_splitting_meV": 0, "valence_spin_splitting_coefficient_α_eV_Å": 0, "conduction_spin_splitting_meV": 0, "conduction_spin_splitting_coefficient_α_eV_Å": 0}, "ground_state": {"method": "r²SCAN", "program": "dft", "energy_above_hull_meV_per_atom": 60, "magnetic_order": "none"}, "notes_on_the_results": {"notes": ["In so narrow a gap the coupling may have inverted the bands, which this calculation doesn't check.", "Without the coupling, neither edge is a threefold level that lies clear of the other bands, so no split-off energy is given."]}, "run_times": {"this_property": ["r²SCAN+SOC single point with band energies (11 atoms, 96 k-points, with a search for the band edges over many further k-points): 15 s on 16 vCPUs (Intel Xeon)."]}}